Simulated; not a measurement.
{"formula": "CeIn2", "space_group": "Imma", "property": "Bader charges", "method": {"name": "r²SCAN, with Bader's analysis of the density", "program": "our DFT code", "known_error": "In our tests on over 100 crystals, our DFT code's and VASP's mean charges of an element differed by 0.01 e in the median, and by about 0.3 e at most, in perchlorates, where our DFT code's match a calculation with all the electrons."}, "notes": ["A Bader charge is not an oxidation state: in a salt it's usually smaller, and in an alloy it also counts how the atoms share the space.", "Our own script averages the atoms' charges, and gives any maximum of the density on a bond between two like atoms of a non-metal or metalloid to those atoms.", "Electrons between the atoms, as in an electride, count as an atom's unless the density has a maximum there.", "The remaining notes are on the crystal's structure and ground state.", "r²SCAN leaves the 4f electron of trivalent Ce at the Fermi level, which can make an insulator a metal. A partly filled 4f shell has several states in r²SCAN, and a calculation can end in one that is up to 0.1 eV per atom above the lowest.", "r²SCAN can give a metal moments that are too large, or that the real one lacks, and can choose the wrong order."], "caution": "The crystal's structure or ground state is in some doubt; see the notes after the results.", "values": {"mean_charges_e": {"Ce": 1.26, "In": -0.63}, "mean_basin_volumes_Å3": {"Ce": 25.3, "In": 29.0}}, "structure": {"cell": {"a": 4.76, "b": 7.655, "c": 9.144}, "sites": [["Ce", "4e", 0, 0.25, 0.0596], ["In", "8h", 0, 0.0514, 0.6591]], "relaxed_in": "r²SCAN", "starting_structure": "a calculated one from the Open Quantum Materials Database"}, "ground_state": {"method": "r²SCAN", "program": "our DFT code", "energy_above_hull_meV_per_atom": 0, "magnetic_order": "ferromagnetic", "kind_of_order_is_decided_in_this_method": false}, "notes_on_the_results": {"notes": ["The remaining notes are on the crystal's structure and ground state.", "Learned potentials relaxed some other structures of this formula and put them higher, and DFT didn't calculate them, so one may still be lower.", "The magnetic order is undecided, since the lowest states are too close to rank with confidence."]}, "run_times": {"this_property": ["Our DFT code, r²SCAN single point with Bader charges (6 atoms, 768 k-points, spin-polarised): 63 s on 16 vCPUs (AMD EPYC)."]}}